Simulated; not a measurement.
{"series": "W_S in monolayer WS₂", "what_changes": "the biaxial strain", "about": "These values are gathered from the members' own records, and the series may have further members that aren't given here. A pair of members is compared in the methods that have both. The methods disagree on it if two put it in opposite orders, each by more than any stated margin, and it's otherwise too close to tell if one is within that margin. Signs are counted likewise. A percentage is null where the mean size is within the margin. Agreement between methods doesn't show that they're right.", "quantities": [{"quantity": "the neutral defect's formation energy, with every element from its own phase, in eV", "methods_and_checks": ["Plane-wave DFT, of single defects or pairs in free-standing monolayers, in cells of 72 to 252 sites at Γ, with no spin–orbit coupling. Each charge's lowest shape and spin was searched for, and charged cells are corrected to a lone defect. HSE06, r²SCAN+rVV10 and rev-vdW-DF2 are relaxed on their own lattices. The screened hybrid, whose exact exchange follows the sheet's screening, is a single point on HSE06's structure. X_Y is X on a site of Y, v a vacancy, ad an adatom and i an interstitial. The levels missed their lab check, by about 15% of the gap against 12 that were measured on substrates, and ordered those no better than chance. HSE06's type of doping was right in 24 of 26 cases. No formation energy was checked against a measurement."], "members": [{"member": "-2%", "note": "At the charge 0 the same atoms were 0.2 eV lower as another defect, in HSE06, which isn't counted.", "HSE06": 6.66, "r²SCAN+rVV10": 6.78, "rev-vdW-DF2": 6.6}, {"member": "0%", "HSE06": 6.81, "r²SCAN+rVV10": 6.94, "rev-vdW-DF2": 6.75}, {"member": "+2%", "HSE06": 6.88, "r²SCAN+rVV10": 7.0, "rev-vdW-DF2": 6.8}, {"member": "+4%", "HSE06": 6.68, "r²SCAN+rVV10": 6.74, "rev-vdW-DF2": 6.48}], "agreement": {"margin": 0.1, "all methods": {"on_each_member's_sign": {"agree": 4, "disagree": 0}, "on_each_pair's_order": {"agree": 4, "disagree": 0, "too_close_to_tell": 2}}, "r²SCAN+rVV10 against HSE06": {"on_each_member's_sign": {"agree": 4, "disagree": 0}, "on_each_pair's_order": {"agree": 4, "disagree": 0, "too_close_to_tell": 2}, "mean_difference": 0.108, "mean_absolute_difference_as_percent_of_the_mean_size": 1.6, "mean_absolute_difference_in_changes_between_members_as_percent_of_their_mean_size": 26.6}, "rev-vdW-DF2 against HSE06": {"on_each_member's_sign": {"agree": 4, "disagree": 0}, "on_each_pair's_order": {"agree": 4, "disagree": 0, "too_close_to_tell": 2}, "mean_difference": -0.1, "mean_absolute_difference_as_percent_of_the_mean_size": 1.5, "mean_absolute_difference_in_changes_between_members_as_percent_of_their_mean_size": 55.7}}}, {"quantity": "the (+1/0) level, in eV above the middle of each method's own gap", "methods_and_checks": ["Plane-wave DFT, of single defects or pairs in free-standing monolayers, in cells of 72 to 252 sites at Γ, with no spin–orbit coupling. Each charge's lowest shape and spin was searched for, and charged cells are corrected to a lone defect. HSE06, r²SCAN+rVV10 and rev-vdW-DF2 are relaxed on their own lattices. The screened hybrid, whose exact exchange follows the sheet's screening, is a single point on HSE06's structure. X_Y is X on a site of Y, v a vacancy, ad an adatom and i an interstitial. The levels missed their lab check, by about 15% of the gap against 12 that were measured on substrates, and ordered those no better than chance. HSE06's type of doping was right in 24 of 26 cases. No formation energy was checked against a measurement."], "members": [{"member": "-2%", "note": "HSE06's gap is 2.55 eV. At the charge 0 the same atoms were 0.2 eV lower as another defect, in HSE06, which isn't counted.", "HSE06": -0.37, "screened hybrid": -0.31, "r²SCAN+rVV10": -0.3, "rev-vdW-DF2": -0.28}, {"member": "0%", "note": "HSE06's gap is 2.36 eV.", "HSE06": -0.37, "screened hybrid": -0.31, "r²SCAN+rVV10": -0.31, "rev-vdW-DF2": -0.33}, {"member": "+2%", "note": "HSE06's gap is 1.87 eV.", "HSE06": -0.38, "screened hybrid": -0.34, "r²SCAN+rVV10": -0.36, "rev-vdW-DF2": -0.34}, {"member": "+4%", "note": "HSE06's gap is 1.38 eV. At the charge +1, r²SCAN+rVV10 has another shape or spin than HSE06, and rev-vdW-DF2 starts from that.", "HSE06": -0.62, "screened hybrid": -0.54, "r²SCAN+rVV10": -0.57, "rev-vdW-DF2": -0.58}], "agreement": {"margin": 0.1, "all methods": {"on_each_member's_sign": {"agree": 4, "disagree": 0}, "on_each_pair's_order": {"agree": 3, "disagree": 0, "too_close_to_tell": 3}}, "screened hybrid against HSE06": {"on_each_member's_sign": {"agree": 4, "disagree": 0}, "on_each_pair's_order": {"agree": 3, "disagree": 0, "too_close_to_tell": 3}, "mean_difference": 0.06, "mean_absolute_difference_as_percent_of_the_mean_size": 13.8, "mean_absolute_difference_in_changes_between_members_as_percent_of_their_mean_size": 15.8}, "r²SCAN+rVV10 against HSE06": {"on_each_member's_sign": {"agree": 4, "disagree": 0}, "on_each_pair's_order": {"agree": 3, "disagree": 0, "too_close_to_tell": 3}, "mean_difference": 0.05, "mean_absolute_difference_as_percent_of_the_mean_size": 11.5, "mean_absolute_difference_in_changes_between_members_as_percent_of_their_mean_size": 21.1}, "rev-vdW-DF2 against HSE06": {"on_each_member's_sign": {"agree": 4, "disagree": 0}, "on_each_pair's_order": {"agree": 3, "disagree": 0, "too_close_to_tell": 3}, "mean_difference": 0.0525, "mean_absolute_difference_as_percent_of_the_mean_size": 12.1, "mean_absolute_difference_in_changes_between_members_as_percent_of_their_mean_size": 19.7}}}, {"quantity": "the (0/-1) level, in eV above the middle of each method's own gap", "methods_and_checks": ["Plane-wave DFT, of single defects or pairs in free-standing monolayers, in cells of 72 to 252 sites at Γ, with no spin–orbit coupling. Each charge's lowest shape and spin was searched for, and charged cells are corrected to a lone defect. HSE06, r²SCAN+rVV10 and rev-vdW-DF2 are relaxed on their own lattices. The screened hybrid, whose exact exchange follows the sheet's screening, is a single point on HSE06's structure. X_Y is X on a site of Y, v a vacancy, ad an adatom and i an interstitial. The levels missed their lab check, by about 15% of the gap against 12 that were measured on substrates, and ordered those no better than chance. HSE06's type of doping was right in 24 of 26 cases. No formation energy was checked against a measurement."], "members": [{"member": "-2%", "note": "HSE06's gap is 2.55 eV. At the charge 0 the same atoms were 0.2 eV lower as another defect, in HSE06, which isn't counted.", "HSE06": 0.76, "screened hybrid": 0.76, "r²SCAN+rVV10": 0.75, "rev-vdW-DF2": 0.79}, {"member": "0%", "note": "HSE06's gap is 2.36 eV.", "HSE06": 0.78, "screened hybrid": 0.78, "r²SCAN+rVV10": 0.77, "rev-vdW-DF2": 0.79}, {"member": "+2%", "note": "HSE06's gap is 1.87 eV.", "HSE06": 0.75, "screened hybrid": 0.75, "r²SCAN+rVV10": 0.71, "rev-vdW-DF2": 0.78}, {"member": "+4%", "note": "HSE06's gap is 1.38 eV.", "HSE06": 0.65, "screened hybrid": 0.63, "r²SCAN+rVV10": 0.56, "rev-vdW-DF2": 0.59}], "agreement": {"margin": 0.1, "all methods": {"on_each_member's_sign": {"agree": 4, "disagree": 0}, "on_each_pair's_order": {"agree": 2, "disagree": 0, "too_close_to_tell": 4}}, "screened hybrid against HSE06": {"on_each_member's_sign": {"agree": 4, "disagree": 0}, "on_each_pair's_order": {"agree": 2, "disagree": 0, "too_close_to_tell": 4}, "mean_difference": -0.005, "mean_absolute_difference_as_percent_of_the_mean_size": 0.7, "mean_absolute_difference_in_changes_between_members_as_percent_of_their_mean_size": null}, "r²SCAN+rVV10 against HSE06": {"on_each_member's_sign": {"agree": 4, "disagree": 0}, "on_each_pair's_order": {"agree": 2, "disagree": 0, "too_close_to_tell": 4}, "mean_difference": -0.0375, "mean_absolute_difference_as_percent_of_the_mean_size": 5.1, "mean_absolute_difference_in_changes_between_members_as_percent_of_their_mean_size": null}, "rev-vdW-DF2 against HSE06": {"on_each_member's_sign": {"agree": 4, "disagree": 0}, "on_each_pair's_order": {"agree": 2, "disagree": 0, "too_close_to_tell": 4}, "mean_difference": 0.0025, "mean_absolute_difference_as_percent_of_the_mean_size": 4.4, "mean_absolute_difference_in_changes_between_members_as_percent_of_their_mean_size": null}}}]}